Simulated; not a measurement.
{"formula": "Cs2BaInBr5", "space_group": "Cmc2_1", "property": "orbital make-up of the electronic states", "method": {"name": "r²SCAN+rVV10, with Löwdin's projections of the states", "program": "our DFT code", "known_error": "In our tests on 61 crystals, our DFT code and VASP agreed within 0.05 eV on a centre and 1 point on a share nine times in ten, but another choice of orbitals often changes a share by 10 to 60% of itself, and typically moves a centre by 0.1 eV, or by 0.3 for an early metal's d and 0.7 for a metal's p."}, "notes": ["Our DFT code projects the states on free atoms' orbitals, made orthogonal by Löwdin's method, and our own script averages over energy, so counts and shares are approximate.", "A shell's centre is the mean energy of the middle 80% of its filled states, over all its element's atoms, and its marks are the means around their 10% and 90% points. Its count includes its share of the bonds, so a formally empty shell has one too.", "Energies are from the valence-band top, and states are counted down to −17 eV. A shell may have gaps between its marks, so its centre is a mean and needn't be a level. Weight in a distant band can pull a mark far out, and the centre too.", "The shares of the highest filled and the lowest empty state are means over any states that are degenerate with them. Those within 0.3 eV can differ, since a flatter band nearby can outweigh that state.", "The rest of the states lies in shells that aren't named, such as most elements' outer s, or in no orbital, as between the atoms. Most metals' empty p shells aren't projected on, so their neighbours' counts and shares take in part of that weight.", "The empty d shell of Ba is projected on for the shares, and not for the counts.", "The empty d shell of Cs isn't projected on, so the other atoms' shares take in part of that weight.", "The d shell of Ba is wide enough to take in part of the neighbours' states, so its weight in the filled states can be too high.", "These states are calculated without spin–orbit coupling, which would split Ba 5p, Br 4p, Cs 5p and In 5p.", "The remaining notes are on the crystal's structure and ground state.", "The gap of a halide in r²SCAN+rVV10 is typically 25 to 35% too narrow, by our tests."], "caution": "The crystal's structure or ground state is in some doubt; see the notes after the results.", "values": {"filled_shells": {"Cs 5p": {"electrons_per_atom": 6.0, "centre_eV": -8.18, "lower_mark_eV": -8.3, "upper_mark_eV": -8.1}, "Ba 5p": {"electrons_per_atom": 6.0, "centre_eV": -12.62, "lower_mark_eV": -13.4, "upper_mark_eV": -12.5}, "In 5s": {"electrons_per_atom": 1.9, "centre_eV": -2.84, "lower_mark_eV": -4.8, "upper_mark_eV": -0.3}, "In 5p": {"electrons_per_atom": 0.9, "centre_eV": null, "lower_mark_eV": null, "upper_mark_eV": -1.1}, "Br 4p": {"electrons_per_atom": 5.7, "centre_eV": -2.49, "lower_mark_eV": -3.3, "upper_mark_eV": -1.8}}, "shares_within_0.3_eV_of_the_valence_band_top_percent": {"Br 4p": 47, "In 5s": 44, "In 5p": 6, "Ba 5d": 1, "the rest": 2}, "shares_within_0.3_eV_of_the_conduction_band_bottom_percent": {"In 5p": 67, "Br 4p": 9, "Ba 5d": 5, "the rest": 18}, "shares_of_the_highest_filled_state_percent": {"Br 4p": 47, "In 5s": 45, "In 5p": 6, "Ba 5d": 1, "the rest": 1}, "shares_of_the_lowest_empty_state_percent": {"In 5p": 71, "Br 4p": 9, "Ba 5d": 3, "the rest": 17}}, "structure": {"cell": {"a": 4.825, "b": 23.414, "c": 13.002}, "sites": [["Cs", "4a", 0, 0.1132, 0], ["Cs", "4a", 0, 0.1165, 0.422], ["Ba", "4a", 0, 0.2252, 0.713], ["In", "4a", 0, 0.492, 0.2029], ["Br", "4a", 0, 0.0879, 0.7126], ["Br", "4a", 0, 0.2903, 0.0533], ["Br", "4a", 0, 0.2901, 0.373], ["Br", "4a", 0, 0.3599, 0.712], ["Br", "4a", 0, 0.5015, 0.9292]], "relaxed_in": "r²SCAN+rVV10", "starting_structure": "a calculated one from the Alexandria database"}, "ground_state": {"method": "r²SCAN+rVV10", "program": "our DFT code", "energy_above_hull_meV_per_atom": 69, "magnetic_order": "none"}, "notes_on_the_results": {"notes": ["Part of In 5p lies far down, among the s bands, which pull its lower mark down to −14.8 eV, and can pull its centre too, which comes out at −4.39 eV, so neither is given as a value.", "The highest energy at which Cs 5p holds most of the states is −8.02 eV, and the next band begins 3.05 eV above that. The highest energy at which Ba 5p holds most of the states is −12.42 eV, and the next band begins 4.05 eV above that.", "The remaining notes are on the crystal's structure and ground state.", "The crystal's relaxation moved far from the starting structure."]}, "run_times": {"this_property": ["Our DFT code, r²SCAN+rVV10 single point with density of states, 2 runs (18 atoms, 108 k-points, 720-point k-mesh for the density of states): 3.1 to 3.8 min each on 16 vCPUs (Intel Xeon).", "Of these, the runs added for the analysis of the shells (methods run: r²SCAN+rVV10) used 50 vCPU-minutes.", "Of these, the runs added for the analysis of the band edges (methods run: r²SCAN+rVV10) used 61 vCPU-minutes.", "A calculation may also rest on runs that weren't added for it."]}}